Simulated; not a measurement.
{"formula": "WFe4Pt5", "space_group": "P4/mmm", "property": "vacancy", "of": {"defect": "Fe vacancy", "site": ["Fe", "2g", 0, 0, 0.402], "charge": 0}, "method": {"name": "r²SCAN supercell, relaxed in a fixed cell", "program": "dft", "known_error": "In 25 pure metals the vacancy's energy was 0.3 eV from the measured one on average and up to 1.1 eV off; no alloy or metallic compound was checked, and of magnetic compounds only two oxides, whose O vacancies were 0.3 and 0.9 eV too high."}, "notes": ["It is in an antiferromagnetic supercell of 180 atoms that repeats every 8.2 Å.", "In the compound the chemical potential of Fe is at most its element's, and wherever it is lower, the vacancy costs less by as much.", "An element's sites are numbered in the order in which the structure lists them.", "The values leave out spin–orbit coupling.", "The remaining notes are on the crystal's structure and ground state.", "r²SCAN puts the magnetic metals Cr, Fe and Co too low in energy beside many of their compounds, so one that has been made can seem unstable, most of all where that element is among its competing phases.", "r²SCAN can give a metal moments that are too large, or that the real one lacks, and can choose the wrong order."], "caution": "The crystal's structure or ground state is in some doubt; see the notes after the results.", "values": {"formation_energy_with_its_atom_put_in_its_element_eV": 1.43, "the_same_with_no_atom_moved_eV": 1.67, "element_as": "ferromagnetic bcc Fe (space group Im-3m)", "change_of_net_moment_muB": 2.7}, "structure": {"cell": {"a": 2.735, "c": 18.991}, "sites": [["W", "1a", 0, 0, 0], ["Fe", "2g", 0, 0, 0.2063], ["Fe", "2g", 0, 0, 0.402], ["Pt", "1d", 0.5, 0.5, 0.5], ["Pt", "2h", 0.5, 0.5, 0.1045], ["Pt", "2h", 0.5, 0.5, 0.304]], "relaxed_in": "r²SCAN", "starting_structure": "a calculated one from the Alexandria database"}, "ground_state": {"method": "r²SCAN", "program": "dft", "energy_above_hull_meV_per_atom": 11, "magnetic_order": "antiferromagnetic", "kind_of_order_is_decided_in_this_method": false}, "notes_on_the_results": {"notes": ["Of the sites that DFT relaxed, the cheapest is Fe2.", "Relaxing moves the nearest atoms: 8 Pt by 0.04 Å inwards; 4 Fe by 0.08 Å inwards.", "A learned potential (PET-OMat) gave DFT its first guesses, and found no other low minimum by pushing the atoms around this vacancy. Also relaxed: Fe1, 0.08 eV higher (its largest move is Pt's 0.11 Å).", "The remaining notes are on the crystal's structure and ground state.", "The magnetic order is undecided, since the lowest states are too close to rank with confidence."]}, "run_times": {"this_property": ["Choice of a supercell: 2 s on 16 vCPUs (Intel Xeon).", "The learned potential PET-OMat, relaxations of a supercell with a vacancy (179 atoms, 2 defect positions): 84 s on 16 vCPUs (AMD EPYC).", "r²SCAN relaxation in a fixed cell, 3 runs (16 k-points, spin-polarised): from 10 min (180 atoms, 5 steps) to 23 min (179 atoms, 10 steps) on 16 vCPUs (Intel Xeon), summing to 55 min.", "r²SCAN single point, 4 runs (spin-polarised): from 26 s (20 atoms, 144 k-points) to 12 min (179 atoms, 16 k-points) on 16 vCPUs (Intel Xeon), summing to 24 min.", "r²SCAN single point, 2 runs (179 atoms, 64 k-points, spin-polarised): 16 to 22 min each on 32 vCPUs (Intel Xeon).", "Together these used 41 vCPU-hours.", "Its runs, timed or not, include those on the perfect crystal, but not any shared ones behind its element's energy."]}}